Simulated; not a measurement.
{"formula": "K3TlIn2I6", "space_group": "C2/m", "property": "orbital make-up of the electronic states", "method": {"name": "r²SCAN+rVV10, with Löwdin's projections of the states", "program": "our DFT code", "known_error": "In our tests on 61 crystals, our DFT code and VASP agreed within 0.05 eV on a centre and 1 point on a share nine times in ten, but another choice of orbitals often changes a share by 10 to 60% of itself, and typically moves a centre by 0.1 eV, or by 0.3 for an early metal's d and 0.7 for a metal's p."}, "notes": ["Our DFT code projects the states on free atoms' orbitals, made orthogonal by Löwdin's method, and our own script averages over energy, so counts and shares are approximate.", "A shell's centre is the mean energy of the middle 80% of its filled states, over all its element's atoms, and its marks are the means around their 10% and 90% points. Its count includes its share of the bonds, so a formally empty shell has one too.", "Energies are from the valence-band top, and states are counted down to −17 eV. A shell may have gaps between its marks, so its centre is a mean and needn't be a level. Weight in a distant band can pull a mark far out, and the centre too.", "The shares of the highest filled and the lowest empty state are means over any states that are degenerate with them. Those within 0.3 eV can differ, since a flatter band nearby can outweigh that state.", "The rest of the states lies in shells that aren't named, such as most elements' outer s, or in no orbital, as between the atoms. Most metals' empty p shells aren't projected on, so their neighbours' counts and shares take in part of that weight.", "These states are calculated without spin–orbit coupling, which would split I 5p, In 5p and Tl 6p.", "The remaining notes are on the crystal's structure and ground state.", "Without spin–orbit coupling, the gap in r²SCAN+rVV10 of a halide of Tl or Pb is typically about 10% too narrow.", "With spin–orbit coupling a gap in r²SCAN+rVV10 is usually too narrow, so it needn't be nearer the real one than the gap without."], "values": {"filled_shells": {"K 3p": {"electrons_per_atom": 6.0, "centre_eV": -13.38, "lower_mark_eV": -13.4, "upper_mark_eV": -13.3}, "Tl 6s": {"electrons_per_atom": 2.0, "centre_eV": -4.25, "lower_mark_eV": -5.0, "upper_mark_eV": -0.8}, "Tl 6p": {"electrons_per_atom": 0.9, "centre_eV": null, "lower_mark_eV": null, "upper_mark_eV": -1.7}, "In 5s": {"electrons_per_atom": 2.0, "centre_eV": -2.55, "lower_mark_eV": -4.0, "upper_mark_eV": -0.2}, "In 5p": {"electrons_per_atom": 0.9, "centre_eV": null, "lower_mark_eV": null, "upper_mark_eV": -1.7}, "I 5p": {"electrons_per_atom": 5.5, "centre_eV": -1.77, "lower_mark_eV": -2.9, "upper_mark_eV": -0.9}}, "shares_within_0.3_eV_of_the_valence_band_top_percent": {"I 5p": 58, "In 5s": 38, "the rest": 3}, "shares_within_0.3_eV_of_the_conduction_band_bottom_percent": {"In 5p": 50, "Tl 6p": 20, "I 5p": 3, "the rest": 26}, "shares_of_the_highest_filled_state_percent": {"I 5p": 61, "In 5s": 36, "the rest": 2}, "shares_of_the_lowest_empty_state_percent": {"In 5p": 46, "Tl 6p": 19, "the rest": 35}}, "structure": {"cell": {"a": 21.561, "b": 4.918, "c": 9.903, "beta": 103.86}, "sites": [["K", "2a", 0, 0, 0], ["K", "4i", 0.3335, 0, 0.6668], ["Tl", "2c", 0, 0, 0.5], ["In", "4i", 0.3331, 0, 0.1665], ["I", "4i", 0.1668, 0, 0.0828], ["I", "4i", 0.1671, 0, 0.5839], ["I", "4i", 0.4998, 0, 0.2489]], "relaxed_in": "r²SCAN+rVV10", "starting_structure": "a calculated one from the Alexandria database"}, "ground_state": {"method": "r²SCAN+rVV10", "program": "our DFT code", "energy_above_hull_meV_per_atom": 34, "magnetic_order": "none"}, "repeats": [{"of": "the analysis of the shells", "report": ["Where the record gives no value, any figure that this repeat has for it isn't a value either.", "Our own script projected VASP's r²SCAN+rVV10 states of our DFT code's structure on free atoms' orbitals, made orthogonal by Löwdin's method, so counts and shares are approximate.", "Filled states per atom, of the shells that this analysis covers, with their centre, and in brackets their mean energies around the 10% and the 90% mark: K 3p, 6.0 electrons at −13.41 eV (−13.48 to −13.33); Tl 6s, 2.0 electrons at −4.26 eV (−4.99 to −0.80); Tl 6p, 0.9 electrons at −3.39 eV (−11.89 to −1.71); In 5s, 2.0 electrons at −2.54 eV (−4.01 to −0.15); In 5p, 0.9 electrons at −3.25 eV (−11.89 to −1.72); I 5p, 5.5 electrons at −1.77 eV (−2.92 to −0.85).", "Energies are from the valence-band top, and states are counted down to −17 eV. A shell may have gaps between its marks, and a little weight in a distant band can pull either one far out.", "The highest energy at which K 3p holds most of the states is −13.35 eV, and the next band begins 1.20 eV above that."]}, {"of": "the analysis of the band edges", "report": ["Where the record gives no value, any figure that this repeat has for it isn't a value either.", "Our own script projected VASP's r²SCAN+rVV10 states of our DFT code's structure on free atoms' orbitals, made orthogonal by Löwdin's method, so counts and shares are approximate.", "States within 0.3 eV of the valence-band top: 58% I 5p, 38% In 5s and 3% in other orbitals. The highest filled state itself is 61% I 5p and 37% In 5s.", "States within 0.3 eV of the conduction-band bottom: 50% In 5p, 20% Tl 6p, 3% I 5p and 27% in other orbitals. The lowest empty state itself is 46% In 5p, 19% Tl 6p and 35% in other orbitals.", "The analysis covers only Tl 6s, Tl 6p, In 5s, In 5p and I 5p, so any other shell, such as the s of K, counts among the other orbitals, however large its part."]}], "notes_on_the_results": {"notes": ["Part of Tl 6p lies far down, among the s bands, which pull its lower mark down to −11.9 eV, and can pull its centre too, which comes out at −3.50 eV, so neither is given as a value.", "Part of In 5p lies far down, among the s bands, which pull its lower mark down to −11.9 eV, and can pull its centre too, which comes out at −3.35 eV, so neither is given as a value.", "The highest energy at which K 3p holds most of the states is −13.32 eV, and the next band begins 1.15 eV above that."]}, "run_times": {"this_property": ["Our DFT code, r²SCAN+rVV10 single point with density of states (12 atoms, 108 k-points, 864-point k-mesh for the density of states): 87 s on 16 vCPUs (Intel Xeon)."]}}